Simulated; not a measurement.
{"subject": "Diffusion of one Ge adatom on Co(0001)", "series": ["Adatoms on Co(0001), in which the adatom changes", "Ge adatoms on metals' close-packed faces, in which the substrate's metal changes"], "substrate": "The cell has Co₆₄ and one adatom, in 10.06 × 10.06 Å at 60°, and is 22.0 Å high. It was cut from the hcp crystal (a = 2.516 Å in RPBE, and r²SCAN+rVV10's c/a of 1.626), with close-packed rows along x, and its lowest 32 atoms are held. In RPBE the slab's moments of over 0.3 μB are all parallel. The clean slab was relaxed in each semilocal method, also from one random shake, which found nothing lower by over 0.02 eV. No other reconstruction was tried, whatever the real face does.", "method": {"RPBE": "Plane-wave PAW in the DFT code, with a cutoff of 420 eV (the middle of a smooth one), 3 × 3 k-points centred on Γ, Gaussian smearing of 0.15 eV extrapolated to zero, and a dipole correction. Spin is collinear, with a free moment. Each site and saddle is converged to 0.03 eV/Å on DFT's own forces, and each saddle's DFT curvature along its path is negative or nearly zero, unless a doubt says otherwise. Forces had an SCF tolerance of 1e-6 eV an atom, which is looser than the default. Each energy had the default, and the program's search for lower electronic states. In a magnetic slab that search keeps the order of the slab's moments.", "r²SCAN+rVV10": "Converged in the same way at its own lattice constant (-2.1%), with a cutoff of 510 eV. RPBE's points didn't give its barriers, so it had a search of its own, from those paths.", "search": "The learned potential PET-OMat-S v1.0.0, corrected to this case's 11 RPBE points, proposed the structures. From 6 unlike places it found 2 sites and traced 1 path between sites, and 4 exchanges with one surface atom, of which DFT followed the lowest if it came within about 0.6 eV of the hops. Every energy here is DFT's, but which sites a saddle joins, and the stability of each point in other directions, rest on that corrected potential. An exchange that DFT didn't follow can still end far below the adatom's lowest site.", "left_out": "The energies have no zero-point or thermal part, and no spin–orbit coupling. The cell is neutral, and the surface has no defects but those named."}, "known_errors": ["Against 87 measured barriers on flat faces, mostly of metals, r²SCAN+rVV10's median error is 26% (0.08 eV), more often too high than too low, which misses our mark of 20%. Between cases that share an adatom or a substrate and differ by over 0.1 eV, it has the right order in 169 of 186 pairs, with a mean error of 47% of the mean difference. The measurements have errors too, and those of different laboratories sometimes differ severalfold. On the 67 that all three have, the median errors are 25% in r²SCAN+rVV10, 26% in PBEsol and 19% in RPBE.", "Against 26 measured adsorption energies of metal atoms, nearly all on metals, r²SCAN+rVV10's median error is 26% (0.53 eV; always guessing the measured median gives 15%), and it binds too strongly in 21. That misses our mark of 10%.", "A harder search from other starts, begun on another potential, was made for 24 random cases of this sort. It changed none of 31 barriers by over 0.03 eV, and 2 more had a value in only one of the searches. Rearranged structures are only met by chance, and it met one over 0.1 eV below the usual search's lowest in 1 of those cases. In one its lowest site was 1.6 eV (20%) higher.", "In 15 random cases on flat metals, two more layers with a finer k-mesh and more vacuum changed barriers by a mean of 0.01 eV (2% of their mean size) and at most 0.03 eV, and adsorption energies by a mean of 0.04 eV (1% or less of their mean size) and at most 0.14 eV. In 1 case the larger cell gave no barrier. In one more the two cells' lowest sites were unlike structures, 2.8 eV apart.", "In 11 random cases on flat metals, a wider cell changed barriers by a mean of 0.01 eV (3% of their mean size) and at most 0.07 eV, and adsorption energies by a mean of 0.04 eV (1% of their mean size) and at most 0.11 eV. In one more the two cells' lowest sites were unlike structures, 1.1 eV apart."], "meanings": "An adsorption energy is from the clean slab and the free atom, and is negative where the atom binds. A barrier for hopping is the highest saddle on the lowest route that was found from the adatom's lowest site to a copy of it, less that site's energy. A structure counts as rearranged, and not as a site, if an atom of the slab has left its place, or if the adatom lies over 2 Å below where it would touch the slab from above (by covalent radii).", "energies_eV": {"barrier for hopping, in the easiest direction": {"RPBE": 0.025, "r²SCAN+rVV10": 0.117}, "adsorption energy": {"RPBE": -3.768, "r²SCAN+rVV10": -4.554}}, "rates_per_second": {"about": "At 25, 100, 250 and 400 °C, for crossing one copy of that saddle from the site that its barrier counts from, by transition-state theory with no tunnelling or recrossing. The prefactors haven't been checked against measurements, and an error of 0.1 eV in a barrier changes a rate 49-fold at 25 °C and 5.6-fold at 400 °C.", "hopping, in the easiest direction": {"prefactor": "6.2e12, 7.8e12, 1.1e13, 1.4e13 (assumed to be kT/h, so these rates may be tenfold off or more)", "RPBE": "2.3e12, 3.6e12, 6.3e12, 9.1e12", "r²SCAN+rVV10": "6.5e10, 2.0e11, 8.1e11, 1.9e12"}}, "routes_in_RPBE": {"barrier for hopping, in the easiest direction": "Routes of this height span the whole plane. On the corrected potential one of them has 2 moves, of 1.5 and 1.5 Å, and advances by (2.5, 0.0) Å."}, "sites_and_saddles_in_RPBE": {"lowest site": {"place": "an hcp hollow (above an atom of the second layer)", "nearest_neighbours_A": "3 Co at 2.40", "height_over_the_clean_slab's_outermost_atom_A": 1.88, "most_displaced_atom_of_the_slab": "Co, by 0.06 Å", "adatom's_Bader_charge_e": 0.12, "adatom's_Hirshfeld_moment_muB_along_the_top_layer's": -0.24, "change_in_the_work_function_eV": -0.06, "atoms_around_the_adatom_A": "Ge 0.00 0.00 0.00; Co -1.30 -0.75 -1.87; Co 1.31 -0.75 -1.87; Co 0.00 1.51 -1.87; Co 0.00 -2.89 -1.87; Co -2.51 1.45 -1.87; Co 2.51 1.45 -1.87; Co 0.00 0.00 -3.82"}, "saddle of the hop": {"energy_over_the_lowest_site_eV": 0.025, "place": "a bridge", "nearest_neighbours_A": "2 Co at 2.33, 1 Co at 2.77", "height_over_the_clean_slab's_outermost_atom_A": 1.91, "most_displaced_atom_of_the_slab": "Co, by 0.08 Å", "adatom's_Bader_charge_e": 0.13, "adatom's_Hirshfeld_moment_muB_along_the_top_layer's": -0.23, "change_in_the_work_function_eV": -0.08, "adatom's_rough_share_of_the_motion_along_the_path": 0.99, "atoms_around_the_adatom_A": "Ge 0.00 0.00 0.00; Co -0.77 -1.09 -1.91; Co 0.56 1.21 -1.91; Co 1.78 -1.03 -1.87; Co -1.95 1.13 -1.87; Co 3.05 1.15 -1.92; Co 0.53 -3.21 -1.92; Co 0.53 -0.31 -3.86; Co -3.25 -1.04 -1.92; Co -0.73 3.33 -1.92"}, "other site 1": {"energy_over_the_lowest_site_eV": 0.009, "place": "an fcc hollow (above no atom of the second layer)", "nearest_neighbours_A": "1 Co at 2.40, 2 Co at 2.41", "height_over_the_clean_slab's_outermost_atom_A": 1.93, "most_displaced_atom_of_the_slab": "Co, by 0.04 Å", "adatom's_Bader_charge_e": 0.13, "adatom's_Hirshfeld_moment_muB_along_the_top_layer's": -0.21, "change_in_the_work_function_eV": -0.07, "atoms_around_the_adatom_A": "Ge 0.00 0.00 0.00; Co 0.00 -1.47 -1.90; Co 1.28 0.75 -1.90; Co -1.28 0.75 -1.90; Co 2.51 -1.44 -1.92; Co -2.51 -1.44 -1.92; Co 0.00 2.90 -1.92; Co -1.26 -0.72 -3.89; Co 1.26 -0.72 -3.89; Co 0.00 1.46 -3.89"}}, "in_the_other_searches": {"r²SCAN+rVV10": {"lowest site": {"place": "an fcc hollow (above no atom of the second layer)", "nearest_neighbours_A": "3 Co at 2.37", "size_of_the_adatom's_moment_muB": 0.27}, "saddle of the easiest hop": {"place": "an hcp hollow (above an atom of the second layer)", "nearest_neighbours_A": "2 Co at 2.36, 1 Co at 2.39", "size_of_the_adatom's_moment_muB": 0.32}}}, "clean_surface": {"work_function_eV": {"RPBE": 4.75, "r²SCAN+rVV10": 5.11}, "top_layer's_d_band_centre_from_the_Fermi_level_eV": {"RPBE": {"Co": -1.36}}, "largest_Hirshfeld_moment_of_an_atom_muB": {"RPBE": 1.77, "r²SCAN+rVV10": 1.87}}, "free_atom": {"moment_muB": {"RPBE": 2.0, "r²SCAN+rVV10": 2.0}}, "run_times": ["r²SCAN+rVV10 relaxation of a bulk metal in the DFT code (2 atoms): 14 s on 8 vCPUs (AMD EPYC).", "r²SCAN+rVV10 relaxation of a clean slab (64 atoms): 1,000 s on 16 vCPUs (AMD EPYC).", "RPBE relaxation of a bulk metal in the DFT code (2 atoms): 13 s on 8 vCPUs (AMD EPYC).", "RPBE relaxation of a clean slab, 2 runs (64 atoms): 28 to 134 s each on 16 vCPUs (AMD EPYC).", "search for sites and paths on the learned potential PET-OMat-S v1.0.0 (65 atoms): 120 s on 8 vCPUs (AMD EPYC).", "RPBE single points that steer the search in the DFT code, 3 runs (65 atoms): 44 to 97 s each on 16 vCPUs (AMD EPYC, Intel Xeon, Intel Xeon 6975P-C).", "search for sites and paths on the learned potential PET-OMat-S v1.0.0, corrected to the DFT points so far, 6 runs (65 atoms): 77 to 196 s each on 8 vCPUs (AMD EPYC, Intel Xeon).", "RPBE points that settle a minimum, and its search for lower states, in the DFT code, 2 runs (65 atoms): 224 to 226 s each on 16 vCPUs (Intel Xeon, Intel Xeon 6975P-C).", "RPBE points that settle a saddle, and its search for lower states, in the DFT code (65 atoms): 286 s on 16 vCPUs (Intel Xeon).", "RPBE single point of a clean slab, with the search for lower states, in the DFT code (64 atoms): 142 s on 16 vCPUs (AMD EPYC).", "RPBE states of a free atom in the DFT code (1 atoms): 73 s on 8 vCPUs (AMD EPYC 9755).", "RPBE single points for the adatom's vibrations in the DFT code, 2 runs (65 atoms): 336 to 1,284 s each on 16 vCPUs (AMD EPYC 9755, Intel Xeon).", "r²SCAN+rVV10 single point of a clean slab, with the search for lower states, in the DFT code (64 atoms): 250 s on 16 vCPUs (AMD EPYC).", "r²SCAN+rVV10 states of a free atom in the DFT code (1 atoms): 141 s on 8 vCPUs (AMD EPYC).", "r²SCAN+rVV10 points that settle a minimum, and its search for lower states, in the DFT code, 2 runs (65 atoms): 499 to 603 s each on 16 vCPUs (Intel Xeon, Intel Xeon 6975P-C).", "r²SCAN+rVV10 points that settle a saddle, and its search for lower states, in the DFT code (65 atoms): 933 s on 16 vCPUs (Intel Xeon 6975P-C).", "r²SCAN+rVV10 single points that steer the search in the DFT code, 2 runs (65 atoms): 91 to 181 s each on 16 vCPUs (Intel Xeon, Intel Xeon 6975P-C)."]}